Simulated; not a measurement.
{"formula": "Mg14CoAlO16", "space_group": "Pmmm", "property": "altermagnetism and spin splitting", "method": {"name": "r²SCAN+U (U = 2.3 eV on Co)", "program": "dft", "known_error": "Its classing of a given order agreed with a second analysis for all 137 antiferromagnets in our tests, so it is as sure as the calculated order and structure."}, "notes": ["The remaining notes are on the crystal's structure and ground state.", "In our tests on oxides, the gap in r²SCAN with a U missed measured ones by 0.5 eV on average, and was about as often too wide as too narrow.", "r²SCAN+U can choose the wrong magnetic order, or give one to a crystal that really has none."], "caution": "The crystal's structure or ground state is in some doubt; see the notes after the results.", "structure": {"cell": {"a": 4.193, "b": 8.397, "c": 8.416}, "sites": [["Mg", "1a", 0, 0, 0], ["Mg", "1c", 0, 0, 0.5], ["Mg", "2o", 0.5, 0.2537, 0], ["Mg", "2p", 0.5, 0.2504, 0.5], ["Mg", "2s", 0.5, 0, 0.2479], ["Mg", "2t", 0.5, 0.5, 0.2434], ["Mg", "4u", 0, 0.2522, 0.2448], ["Co", "1e", 0, 0.5, 0], ["Al", "1g", 0, 0.5, 0.5], ["O", "1b", 0.5, 0, 0], ["O", "1d", 0.5, 0, 0.5], ["O", "1f", 0.5, 0.5, 0], ["O", "1h", 0.5, 0.5, 0.5], ["O", "2m", 0, 0.2384, 0], ["O", "2n", 0, 0.2644, 0.5], ["O", "2q", 0, 0, 0.2559], ["O", "2r", 0, 0.5, 0.2811], ["O", "4v", 0.5, 0.2512, 0.2511]], "relaxed_in": "r²SCAN+U (U = 2.3 eV on Co)", "starting_structure": "a calculated one from the Materials Project"}, "values": {"is_altermagnet": false, "largest_spin_moment_within_a_sphere_μB": 1.79}, "ground_state": {"method": "r²SCAN+U", "program": "dft", "energy_above_hull_meV_per_atom": 62, "magnetic_order": "antiferromagnetic"}, "notes_on_the_results": {"notes": ["In the calculated order, spins are opposed in all of the Co–Co pairs at 4.19 Å. The real crystal's pattern can be another.", "It isn't an altermagnet, since a translation takes one spin's atoms to the other's, which makes the two spins' bands the same at every k-point. None of the orders that were searched is one.", "The remaining notes are on the crystal's structure and ground state.", "The lowest calculated mixture of competing phases rests on the fitted energy of Co, with which that metal's compounds are usually off by 0.1 eV for each of its atoms, and seldom by over 0.3. Alloys and other metal-rich compounds of Co are left out in r²SCAN+U, and one of them might lower the mixture."]}}